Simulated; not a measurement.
{"formula": "ZrO(SO4)", "space_group": "Pnma", "property": "large polarons", "method": {"name": "r²SCAN, by Fröhlich's model and Feynman's solution of it, from the band masses, the Born charges and the vibrations at Γ", "program": "dft", "known_error": "In our tests on six simple semiconductors and halides, the electrons' coupling lay within 20% of the value that follows from measurements in five (listed by Devreese, arXiv:cond-mat/0004497) and was half of it in CuCl (whose measured phonon we took from memory), and holes, edges of d or f bands and compounds of Pb, Bi or Po weren't tested."}, "notes": ["Masses are in electron masses, at the polar phonons' energy from each band edge, and α is the Fröhlich coupling. The model leaves out short-range forces, which can trap a carrier whatever its α.", "Here k is in the reciprocal vectors of the cell that is given.", "The remaining notes are on the crystal's structure and ground state.", "The gap in r²SCAN is typically 20 to 30% too narrow, by our tests."], "caution": "Some of these results are doubtful; see the notes after them.", "values": {"electron_frohlich_coupling": null, "electron_polaron_binding_meV": null, "electron_polaron_mass_m_e": null, "hole_frohlich_coupling": null, "hole_polaron_binding_meV": null, "hole_polaron_mass_m_e": null, "mean_longitudinal_polar_phonon_meV": null}, "structure": {"cell": {"a": 11.675, "b": 5.563, "c": 6.964}, "sites": [["Zr", "4c", 0.0607, 0.25, 0.1618], ["S", "4c", 0.3462, 0.25, 0.9733], ["O", "4a", 0, 0, 0], ["O", "4c", 0.2253, 0.25, 0.0348], ["O", "4c", 0.4182, 0.25, 0.1476], ["O", "8d", 0.1318, 0.532, 0.3618]], "relaxed_in": "r²SCAN", "starting_structure": "a guess, made by putting other elements into another crystal's structure, and relaxing or resizing it with learned potentials"}, "ground_state": {"method": "r²SCAN", "program": "dft", "energy_above_hull_meV_per_atom": 4, "magnetic_order": "none"}, "notes_on_the_results": {"notes": ["A vibration at Γ is imaginary, at 55i cm⁻¹, so the crystal would distort. That vibration's kinetic energy is 97% O.", "ε∞ is 2.84. What follows is for the undistorted crystal, and leaves out any vibration that stays imaginary with the long wave's own field. By the others, 1/ε∞ − 1/ε₀, as a mean over directions, is 0.252. The longitudinal polar modes that screen most lie between 33 and 157 meV. One mean stands for them only roughly. Of all this, only ε∞ counts as a value.", "Electrons, at Γ: the conductivity mass is 0.88, and α uses ⟨√m⟩² = 1.5. Summed over the polar modes, α is 4.45, and with a mean phonon of 73 meV the length √(ħ/2mω) is 5.8 Å. The polaron is bound by 349 meV, and its mass is 4.0. With the band's anisotropy, the coupling is taken to add to the polaron's mass as α = 5.27 would in a round band. By direction and band, the masses run from about 0.48 to 8.5 or more, so one mass stands for them only roughly. So heavy a carrier, with so short a length, may really be a small polaron, which this model doesn't describe. Another valley at the zone-boundary point k = (0.5, 0, 0.5), 0.05 eV further from the gap, is left out. None of these numbers for the electrons counts as a value, since the crystal would distort.", "Holes, at Γ: the conductivity mass is 1.7, and α uses ⟨√m⟩² = 4.2. Summed over the polar modes, α is 7.30, and with a mean phonon of 73 meV the length √(ħ/2mω) is 3.5 Å. The polaron is bound by 628 meV, and its mass is 670. With the band's anisotropy, the coupling is taken to add to the polaron's mass as α = 12.90 would in a round band. By direction and band, the masses run from about 0.65 to 120 or more, so one mass stands for them only roughly. The polaron's binding and mass are unsure, since so strongly coupled a carrier may well trap itself and hop, which a large polaron's model doesn't describe. None of these numbers for the holes counts as a value, since the crystal would distort."]}, "run_times": {"this_property": ["r²SCAN DFPT Γ-point phonons, permittivity and Born charges with their ground state (28 atoms, 24 k-points, further k-points of its own for the field's response): 91 s on 16 vCPUs (AMD EPYC).", "r²SCAN single point with band energies (28 atoms, 24 k-points, bands at 56 k-points): 13 s on 16 vCPUs (AMD EPYC).", "r²SCAN single point with band energies, 4 runs (28 atoms, 24 k-points): from 10 s (bands at 8 k-points) to 16 s (bands at 4 k-points) on 4 vCPUs (AMD EPYC), summing to 52 s.", "Together these used 31 vCPU-minutes."]}}